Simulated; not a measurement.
{"formula": "Rb4PbNp3O12", "space_group": "Im-3m", "property": "magnetic ground state among collinear orders", "method": {"name": "r²SCAN", "program": "dft", "known_error": "On compounds of Ce, Yb and the actinides in our tests, it told rightly whether a magnet has a net moment or is an antiferromagnet in 29 of 41, and gave moments to 30 of 43 that have no magnetic order."}, "notes": ["The moments are spins alone, and a site's is that within a sphere whose radius is about 0.4 of its atom's shortest bond.", "A label such as O2 counts that element's sites, in the structure's order.", "The values with spin–orbit coupling rest on a further run, with no atom moved and the spins started along c. All the others leave it out. A small change in an actinide's spin doesn't show that the coupling matters little.", "A partly filled 5f shell has several states in r²SCAN, and a calculation can end in one that is up to 0.1 eV per atom above the lowest, with another gap and another ranking of the magnetic orders.", "The moments on neptunium are the spins alone, without the orbital moment, which opposes the spin and is usually as large or larger. The real moments on neptunium, and their order, may be quite different, or they may vanish.", "r²SCAN puts the filled 5f levels of neptunium too high and the empty ones too low, so the real gap may be much wider than r²SCAN's, as it was by 1.5 to 2 eV in our tests of three dioxides.", "With spin–orbit coupling a gap in r²SCAN is usually too narrow, so it needn't be nearer the real one than the gap without."], "caution": "Some of these results are doubtful; see the notes after them.", "values": {"magnetic_order": "antiferromagnetic", "kind_of_order_is_decided_in_this_method": true, "net_moment_μB_per_formula_unit": 0.0, "site_moments_μB": {"Np": [0.95, -0.95], "O2": [0.04, -0.04]}, "with_spin_orbit": {"sizes_of_spin_moments_μB": {"Np": 0.88}}, "without_it_on_the_same_k_points": {"sizes_of_spin_moments_μB": {"Np": 0.95}}, "list_of_orders": [{"order": "the ground state's order (spins opposed in all of the Np–Np pairs at 4.36 Å)", "energy_meV_per_magnetic_atom": -13.9}, {"order": "spins opposed in 2/3 of the Np–Np pairs at 4.36 Å", "energy_meV_per_magnetic_atom": -9.5}, {"order": "spins opposed in 1/3 of the Np–Np pairs at 4.36 Å", "energy_meV_per_magnetic_atom": -4.9}, {"order": "parallel spins", "energy_meV_per_magnetic_atom": 0}]}, "structure": {"cell": {"a": 8.725}, "sites": [["Rb", "8c", 0.25, 0.25, 0.25], ["Pb", "2a", 0, 0, 0], ["Np", "6b", 0, 0.5, 0.5], ["O", "12d", 0.25, 0, 0.5], ["O", "12e", 0.2813, 0, 0]], "relaxed_in": "r²SCAN", "starting_structure": "a calculated one from the Alexandria database"}, "ground_state": {"method": "r²SCAN", "program": "dft", "energy_above_hull_meV_per_atom": 0}, "notes_on_the_results": {"notes": ["By their coarse meshes of k-points, the list's energies can be several meV off.", "Spins are opposed in all of the Np–Np pairs at 4.36 Å and in none at 6.17 Å. The spins form alternating (111) layers, 2.5 Å apart. The pairs that O bridges at over 140° are Np–O–Np at 4.36 Å (180°), all opposed.", "This is the lowest state found from five collinear starts. The list's distances and energies, per Np, are from rougher runs with fewer k-points, on the structure relaxed from parallel spins. With the full k-points, and relaxed only where that promised a gain, this state lies 14.0 meV per Np below parallel spins. Relaxing this order promised next to no gain, so its structure is the one to which the parallel start relaxed. The list leaves out the state without moments, which lies at +653.", "The ground state's band edges weren't searched for again with spin–orbit coupling, so its gap with that may be too wide."]}}